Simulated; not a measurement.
{"property": "XPS core-level shifts at a defect", "host": "4H-SiC", "formula": "SiC", "space_group": "P6_3mc", "defect": "Cl on a site of C next to an interstitial O", "symbol": "Cl_C–O_i(+1)", "charge": 1, "series": ["Core-level shifts of Cl in 4H-SiC", "Core-level shifts of O in 4H-SiC", "Core-level shifts of the host's atoms around a guest on a site of C next to an interstitial O in 4H-SiC"], "method": "Every value is calculated by DFT, and not measured, in the plane-wave PAW program VASP 6.6.1. The cell has 160 sites, on a lattice from r²SCAN in our DFT code, with one mean-value k-point, a cutoff of 410 eV and the PAW files C, Cl_GW, O and Si_GW. The start is the lowest state of this charge in an earlier search of many sites, shapes and spins, in r²SCAN and HSE06. Its relaxation is in the meta-GGA r²SCAN, as a closed shell. That state's bonds, charges and core levels are used to choose at most three atoms, within 5.5 Å of the defect. On that structure, r²SCAN, the screened hybrid HSE06 and the GGA PBEsol give each one's binding energy as the difference of two total energies (ΔSCF), without and with a whole core hole. Its electron leaves the cell, the valence electrons relax, and the atoms and the other core electrons are held. The hole has no spin, and there is no spin–orbit coupling. Such an energy holds a constant of the PAW file, so only its shift is given, from a reference in the same supercell. Our own code aligns each cell with the perfect one by its far atoms' core levels, and takes out the potential of a charged defect's images, as Kumagai and Oba's point charges (Phys. Rev. B 89, 195205) in the crystal's calculated static permittivity. Bader charges are from critic2, with the smooth valence density summed in the whole density's basins, so they can differ from all-electron ones. The warm-ups start from neutral atoms' density, which in a charged cell draws a harmless warning from VASP's mixer (BRMIX).", "definitions": "A positive shift is to a higher binding energy. It's that between two peaks of one sample, with one Fermi level, in the limit of few defects. A defect that moves the Fermi level also moves all the peaks together, which isn't counted. A charged defect's own potential is counted, with no screening by free carriers or by a nearby defect of the other sign. The initial-state part is from the Kohn–Sham core level in the ground state, and the screening part is the rest, which is negative where the electrons screen the hole better than at the reference. The final state is the one that an SCF with a closed shell reached, and there are no satellites, widths or intensities. Few atoms lie beside a dilute defect, so a shift doesn't show that its peak could be seen. A small v is a vacancy.", "lab_check": "This method missed its lab check, whose mark was a mean miss of 25%. On 36 shifts of a host's atom with one or two known bonds changed, r²SCAN's mean miss was 0.63 eV, or 56% of the measured shifts' mean size (59% in HSE06 and 52% in PBEsol). Of the 34 that were measured at 0.3 eV or more, it gave 33 the right sign and 1 almost no shift, but it gave the smaller shift of Si–H in silicon the wrong sign. All are lines of O, C, Si, Ge or As, so no metal's line was checked, and none was measured at a lone defect in a bulk crystal. They are of the same bond at a surface, at an interface or in a film, where its strain, screening and charge differ. Our shift was too large in 13 of the 14 where our defect was charged (mostly O–H), and too small in 15 of the 22 where it was neutral. On 6 shifts between two forms of a guest, mostly in heavily doped or implanted samples, r²SCAN's mean miss was 2.55 eV (89%), with every sign right. Most of that miss is from two shifts in SiO₂ between forms of opposite charge, which it made about 2.5 times too large.", "known_error": "In our tests in r²SCAN, a cell about twice as large moved 35 shifts at 16 charged defects by a mean 0.02 eV (1.5% of their mean size) and at most 0.08, and 12 shifts at 6 neutral ones by a mean 0.04 eV (6%) and at most 0.15, at a deep defect in silicon. A cutoff of 600 eV with harder PAW files for the light elements moved 20 shifts by a mean 0.01 eV (0.7%). Like atoms' core levels in the perfect cells differ by up to 0.04 eV, and mostly by under 0.01, so a shift of under 0.1 eV means little. Searching 61 defects again, with three times the random moves, found a lower state at 7 of their 183 stable charges (4%).", "notes": ["In our tests on a few gas molecules, the frozen core of this PAW file for Si made Si 2p shifts about 10% larger than all-electron ΔSCF's in PySCF with bonds to F or Cl, and about 20% with bonds to O."], "lines": [{"line": "Cl 2p", "atom": "Cl1", "which": "the defect's own Cl", "neighbours_in_r²SCAN": "2 Si at 2.04 to 2.10 Å and 1 O at 2.23 Å", "Bader_charge_in_r²SCAN_e": -0.92, "against": "the line of Cl_C(+3) in the same crystal", "shift_eV": {"r²SCAN": -2.6, "HSE06": -2.59, "PBEsol": -2.44}, "agreement_between_methods": "The three methods agree on the sign. They span 0.16 eV, or 6% of their mean size.", "parts_in_r²SCAN_eV": {"initial_state": -2.86, "screening": 0.26}, "alignment_and_images_included_in_r²SCAN_eV": -0.63, "reference_sites_in_r²SCAN": [{"neighbours": "4 Si at 2.28 to 2.38 Å", "Bader_charge_e": -0.92}]}, {"line": "O 1s", "atom": "O2", "which": "the defect's own O", "neighbours_in_r²SCAN": "2 Si at 1.64 Å", "Bader_charge_in_r²SCAN_e": -1.64, "against": "the line of O_C(+2) in the same crystal", "shift_eV": {"r²SCAN": -3.3, "HSE06": -3.3, "PBEsol": -3.04}, "agreement_between_methods": "The three methods agree on the sign. They span 0.26 eV, or 8% of their mean size.", "parts_in_r²SCAN_eV": {"initial_state": -4.02, "screening": 0.72}, "alignment_and_images_included_in_r²SCAN_eV": -0.24, "reference_sites_in_r²SCAN": [{"neighbours": "4 Si at 2.00 to 2.02 Å", "Bader_charge_e": -1.66}]}, {"line": "Si 2p", "atom": "Si6", "which": "the Si whose bonds the defect changes most, or one of several such, which is on or near a site of its own, 2.1 Å from the nearest part of the defect", "neighbours_in_r²SCAN": "3 C at 1.84 Å and 1 Cl at 2.10 Å", "Bader_charge_in_r²SCAN_e": 2.75, "against": "the line of Si on the same kind of site in the perfect crystal", "shift_eV": {"r²SCAN": 1.32, "HSE06": 1.37, "PBEsol": 1.23}, "shift_from_the_mean_line_of_all_its_sites_eV": {"r²SCAN": 1.3, "HSE06": 1.35, "PBEsol": 1.21}, "agreement_between_methods": "The three methods agree on the sign. They span 0.14 eV, or 11% of their mean size.", "parts_in_r²SCAN_eV": {"initial_state": 1.32, "screening": 0.0}, "alignment_and_images_included_in_r²SCAN_eV": 0.42, "reference_sites_in_r²SCAN": [{"is_this_atom's": true, "share": 0.5, "neighbours": "4 C at 1.88 to 1.89 Å", "Bader_charge_e": 2.74, "shift_from_the_mean_eV": -0.02}, {"share": 0.5, "neighbours": "4 C at 1.89 to 1.90 Å", "Bader_charge_e": 2.73, "shift_from_the_mean_eV": 0.02}]}], "structure_in_r²SCAN": {"shape": "One Cl lies 0.76 Å from a 4-fold site of C, with 2 Si at 2.04 to 2.10 Å and 1 O at 2.23 Å. One O lies between the sites, with 2 Si at 1.64 Å. Those two atoms are 2.23 Å apart. The site of C that holds Cl is of kind 2 of 2, which has 4 Si at 1.89 Å in the perfect crystal.", "largest_force_eV_per_Å": 0.02, "triplet_above_the_closed_shell_at_this_structure_and_k_point_eV": 2.72, "nearest_and_most_shifted_atoms": {"columns": "atom, x, y and z (Å from the defect's middle), Bader charge (e), and initial-state shift (eV; C 1s, Cl 2p, O 1s and Si 2p) from its own site in the perfect crystal, or for one of the defect's own atoms from its reference", "rows": ["Cl1 0.756 0.438 -0.691 -0.92 -2.86", "O2 -0.756 -0.438 0.692 -1.64 -4.02", "Si3 0.112 -1.831 0.597 +2.82 +0.75", "Si4 -1.529 1.011 0.598 +2.82 +0.74", "Si5 2.173 1.254 0.535 +2.75 +1.17", "Si6 0.295 0.172 -2.725 +2.75 +1.32", "Si7 -2.818 -1.629 0.440 +2.74 +0.33", "C8 0.281 -1.730 2.449 -2.72 +0.03", "C9 -1.356 1.108 2.449 -2.72 +0.03", "C10 -1.342 -2.643 -0.220 -2.73 +0.01", "C11 -2.959 0.159 -0.219 -2.73 +0.00", "Si12 0.211 0.122 2.929 +2.71 +0.66", "C13 1.869 -0.776 -2.843 -2.73 +0.41", "C14 0.261 2.010 -2.843 -2.73 +0.41", "C15 1.866 2.914 -0.194 -2.72 +0.46", "C16 3.457 0.160 -0.194 -2.72 +0.46", "C17 1.741 -2.457 -0.187 -2.68 +0.73", "C18 -1.298 -0.747 -2.735 -2.72 +0.74", "C19 1.796 1.036 2.322 -2.71 +0.81", "C20 0.261 0.153 -5.199 -2.73 +0.83"]}, "references": {"Cl_C(+3)": "One Cl lies on a 4-fold site of C, with 4 Si at 2.28 to 2.38 Å. The site of C that holds Cl is of kind 2 of 2, which has 4 Si at 1.89 Å in the perfect crystal.", "O_C(+2)": "One O lies on a 4-fold site of C, with 4 Si at 2.00 to 2.02 Å. The site of C that holds O is of kind 1 of 2, which has 4 Si at 1.88 to 1.90 Å in the perfect crystal."}, "primitive_cell_Å": ["3.0779 0.0000 0.0000", "-1.5390 2.6655 0.0000", "0.0000 0.0000 10.0772"], "supercell_matrix": [[0, 4, 0], [2, -1, -1], [-5, -2, 0]], "nearest_image_Å": 12.3}, "run_times": ["r²SCAN relaxation in VASP, with core levels and a triplet's single point, 3 runs (160 to 161 atoms): 318 to 726 s each on 16 vCPUs (AMD EPYC, Intel Xeon).", "r²SCAN relaxation of the perfect cell in VASP, with core levels and Bader charges (160 atoms): 369 s on 16 vCPUs (AMD EPYC).", "r²SCAN single point in VASP, and its Bader charges in critic2, 4 runs (160 to 161 atoms): 228 to 310 s each on 16 vCPUs (AMD EPYC).", "r²SCAN single points without a core hole and with each, in VASP, from a semilocal warm-up, 5 runs (160 to 161 atoms): 379 to 752 s each on 16 vCPUs (AMD EPYC, Intel Xeon).", "HSE06 single point without a core hole, in VASP, from a semilocal warm-up, 4 runs (160 to 161 atoms): 651 to 753 s each on 16 vCPUs (AMD EPYC).", "HSE06 single point with a core hole, in VASP, from a semilocal warm-up, 9 runs (160 to 161 atoms): 397 to 757 s each on 16 vCPUs (AMD EPYC, Intel Xeon).", "PBEsol single points without a core hole and with each, in VASP, from a semilocal warm-up, 5 runs (160 to 161 atoms): 113 to 249 s each on 16 vCPUs (AMD EPYC).", "PBEsol single point without a core hole, in VASP, from a semilocal warm-up (160 atoms): 72 s on 16 vCPUs (AMD EPYC)."]}